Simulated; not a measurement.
{"series": "Be on B in cubic BN", "what_changes": "the dopant's concentration, and with it the shape of its ordered array", "about": "These values are gathered from the members' own records, and the series may have further members that aren't given here. A pair of members is compared in the methods that have both. The methods disagree on it if two put it in opposite orders, each by more than any stated margin, and it's otherwise too close to tell if one is within that margin. Signs are counted likewise. A percentage is null where the mean size is within the margin. Agreement between methods doesn't show that they're right.", "quantities": [{"quantity": "free electrons for each dopant, with holes negative", "methods_and_checks": ["Plane-wave PAW calculations in VASP 6.6.1 (our patched build) of ordered supercells with the undoped lattice, on r²SCAN's structures (with rVV10 in a layered host), with no spin–orbit coupling. Our own script unfolds their bands onto the host's."], "members": [{"member": "1.56% of the B sites (1.3×10²¹ cm⁻³)", "HSE06": -1.0, "r²SCAN": -1.0, "TASK": -1.0, "LAK": -1.0}, {"member": "3.12% of the B sites (2.7×10²¹ cm⁻³)", "HSE06": -1.0, "r²SCAN": -1.0, "TASK": -1.0, "LAK": -1.0}, {"member": "6.25% of the B sites (5.3×10²¹ cm⁻³)", "note": "In HSE06, r²SCAN, TASK and LAK its effect on the Fermi level is uncertain.", "HSE06": -1.0, "r²SCAN": -1.0, "TASK": -1.0, "LAK": -1.0}], "agreement": {"margin": 0.15, "all methods": {"on_each_member's_sign": {"agree": 3, "disagree": 0}, "on_each_pair's_order": {"agree": 0, "disagree": 0, "too_close_to_tell": 3}}, "r²SCAN against HSE06": {"on_each_member's_sign": {"agree": 3, "disagree": 0}, "on_each_pair's_order": {"agree": 0, "disagree": 0, "too_close_to_tell": 3}, "mean_difference": 0.0, "mean_absolute_difference_as_percent_of_the_mean_size": 0.0, "mean_absolute_difference_in_changes_between_members_as_percent_of_their_mean_size": null}, "TASK against HSE06": {"on_each_member's_sign": {"agree": 3, "disagree": 0}, "on_each_pair's_order": {"agree": 0, "disagree": 0, "too_close_to_tell": 3}, "mean_difference": 0.0, "mean_absolute_difference_as_percent_of_the_mean_size": 0.0, "mean_absolute_difference_in_changes_between_members_as_percent_of_their_mean_size": null}, "LAK against HSE06": {"on_each_member's_sign": {"agree": 3, "disagree": 0}, "on_each_pair's_order": {"agree": 0, "disagree": 0, "too_close_to_tell": 3}, "mean_difference": 0.0, "mean_absolute_difference_as_percent_of_the_mean_size": 0.0, "mean_absolute_difference_in_changes_between_members_as_percent_of_their_mean_size": null}}}, {"quantity": "the change in the gap between the host's band edges, at the undoped lattice, in eV", "methods_and_checks": ["Plane-wave PAW calculations in VASP 6.6.1 (our patched build) of ordered supercells with the undoped lattice, on r²SCAN's structures (with rVV10 in a layered host), with no spin–orbit coupling. Our own script unfolds their bands onto the host's. None of these functionals has the carriers' dynamical screening, which narrows a real doped crystal's gap, and only the hybrid has part of their exchange. The gap's narrowing by carriers missed our check: for Si in β-Ga₂O₃ and Zn in GaAs, HSE06 gave only about 12% of that inferred from measurements, and the meta-GGAs about 5%. For 11 isovalent dopants in tetrahedral hosts and In₂O₃, HSE06's change of gap, with the lattice free, always had the measured sign, and a median error of 0.02 eV, or 18% (15 to 34% in the meta-GGAs). It missed our check on the differences between one host's dopants. The array's shape matters. For 147 dopants in two shapes of cell, scaled to one concentration, r²SCAN's change of gap differed by a median of 0.012 eV (28% of it), and for one in ten by over 0.04 eV, or more than its own size. The edges are the host's own, at Γ and at X, and each is the mean of any states that the dopant splits, at one k-point of the cell. Its own states, a split-off one or another valley may lie further into the gap."], "members": [{"member": "1.56% of the B sites (1.3×10²¹ cm⁻³)", "HSE06": -0.092, "r²SCAN": -0.039, "TASK": -0.033, "LAK": -0.044}, {"member": "3.12% of the B sites (2.7×10²¹ cm⁻³)", "HSE06": -0.106, "r²SCAN": -0.026, "TASK": -0.016, "LAK": -0.034}, {"member": "6.25% of the B sites (5.3×10²¹ cm⁻³)", "note": "In HSE06, r²SCAN, TASK and LAK its effect on the Fermi level is uncertain.", "HSE06": -0.151, "r²SCAN": 0.009, "TASK": 0.026, "LAK": -0.004}], "agreement": {"margin": 0.01, "all methods": {"on_each_member's_sign": {"agree": 2, "disagree": 1}, "on_each_pair's_order": {"agree": 0, "disagree": 3}}, "r²SCAN against HSE06": {"on_each_member's_sign": {"agree": 2, "disagree": 0, "too_close_to_tell": 1}, "on_each_pair's_order": {"agree": 0, "disagree": 3}, "mean_difference": 0.0977, "mean_absolute_difference_as_percent_of_the_mean_size": 84.0, "mean_absolute_difference_in_changes_between_members_as_percent_of_their_mean_size": 181.4}, "TASK against HSE06": {"on_each_member's_sign": {"agree": 2, "disagree": 1}, "on_each_pair's_order": {"agree": 0, "disagree": 3}, "mean_difference": 0.109, "mean_absolute_difference_as_percent_of_the_mean_size": 93.4, "mean_absolute_difference_in_changes_between_members_as_percent_of_their_mean_size": 200.0}, "LAK against HSE06": {"on_each_member's_sign": {"agree": 2, "disagree": 0, "too_close_to_tell": 1}, "on_each_pair's_order": {"agree": 0, "disagree": 2, "too_close_to_tell": 1}, "mean_difference": 0.089, "mean_absolute_difference_as_percent_of_the_mean_size": 76.5, "mean_absolute_difference_in_changes_between_members_as_percent_of_their_mean_size": 167.8}}}, {"quantity": "the change in the gap once the lattice is free, in eV", "methods_and_checks": ["Plane-wave PAW calculations in VASP 6.6.1 (our patched build) of ordered supercells with the undoped lattice, on r²SCAN's structures (with rVV10 in a layered host), with no spin–orbit coupling. Our own script unfolds their bands onto the host's. None of these functionals has the carriers' dynamical screening, which narrows a real doped crystal's gap, and only the hybrid has part of their exchange. The gap's narrowing by carriers missed our check: for Si in β-Ga₂O₃ and Zn in GaAs, HSE06 gave only about 12% of that inferred from measurements, and the meta-GGAs about 5%. For 11 isovalent dopants in tetrahedral hosts and In₂O₃, HSE06's change of gap, with the lattice free, always had the measured sign, and a median error of 0.02 eV, or 18% (15 to 34% in the meta-GGAs). It missed our check on the differences between one host's dopants. The array's shape matters. For 147 dopants in two shapes of cell, scaled to one concentration, r²SCAN's change of gap differed by a median of 0.012 eV (28% of it), and for one in ten by over 0.04 eV, or more than its own size. The edges are the host's own, at Γ and at X, and each is the mean of any states that the dopant splits, at one k-point of the cell. Its own states, a split-off one or another valley may lie further into the gap. To that is added the undoped host's change of gap, in r²SCAN, under the strain that would free the doped cell."], "members": [{"member": "1.56% of the B sites (1.3×10²¹ cm⁻³)", "HSE06": -0.097, "r²SCAN": -0.044, "TASK": -0.037, "LAK": -0.049}, {"member": "3.12% of the B sites (2.7×10²¹ cm⁻³)", "HSE06": -0.115, "r²SCAN": -0.035, "TASK": -0.025, "LAK": -0.043}, {"member": "6.25% of the B sites (5.3×10²¹ cm⁻³)", "note": "In HSE06, r²SCAN, TASK and LAK its effect on the Fermi level is uncertain.", "HSE06": -0.168, "r²SCAN": -0.009, "TASK": 0.008, "LAK": -0.022}], "agreement": {"margin": 0.01, "all methods": {"on_each_member's_sign": {"agree": 2, "disagree": 0, "too_close_to_tell": 1}, "on_each_pair's_order": {"agree": 0, "disagree": 3}}, "r²SCAN against HSE06": {"on_each_member's_sign": {"agree": 2, "disagree": 0, "too_close_to_tell": 1}, "on_each_pair's_order": {"agree": 0, "disagree": 2, "too_close_to_tell": 1}, "mean_difference": 0.0973, "mean_absolute_difference_as_percent_of_the_mean_size": 76.8, "mean_absolute_difference_in_changes_between_members_as_percent_of_their_mean_size": 149.3}, "TASK against HSE06": {"on_each_member's_sign": {"agree": 2, "disagree": 0, "too_close_to_tell": 1}, "on_each_pair's_order": {"agree": 0, "disagree": 3}, "mean_difference": 0.109, "mean_absolute_difference_as_percent_of_the_mean_size": 85.8, "mean_absolute_difference_in_changes_between_members_as_percent_of_their_mean_size": 163.4}, "LAK against HSE06": {"on_each_member's_sign": {"agree": 3, "disagree": 0}, "on_each_pair's_order": {"agree": 0, "disagree": 2, "too_close_to_tell": 1}, "mean_difference": 0.0887, "mean_absolute_difference_as_percent_of_the_mean_size": 70.0, "mean_absolute_difference_in_changes_between_members_as_percent_of_their_mean_size": 138.0}}}, {"quantity": "the Fermi level's depth into the valence band, in eV", "methods_and_checks": ["Plane-wave PAW calculations in VASP 6.6.1 (our patched build) of ordered supercells with the undoped lattice, on r²SCAN's structures (with rVV10 in a layered host), with no spin–orbit coupling. Our own script unfolds their bands onto the host's. The rise of the absorption edge, or of the Fermi level over the valence edge, missed our check: for 10 donors in oxides and GaN, HSE06's was always above the measured one, by a median of 0.24 eV, or 82%, and the meta-GGAs' by 0.23 to 0.29 eV. It had the right order in 39 of the 41 pairs of one lab's samples that differ by over 0.05 eV. Between two shapes of cell, for 120 donors and acceptors in r²SCAN, the dopant's effect on the Fermi level differed by a median of 0.006 eV (2% of its depth), and for one in ten by over 0.04 eV (9%). Its effect on the mass differed by under 4% of the mass for nine in ten."], "members": [{"member": "1.56% of the B sites (1.3×10²¹ cm⁻³)", "HSE06": 0.206, "r²SCAN": 0.184, "TASK": 0.19, "LAK": 0.188}, {"member": "3.12% of the B sites (2.7×10²¹ cm⁻³)", "HSE06": 0.314, "r²SCAN": 0.287, "TASK": 0.297, "LAK": 0.293}, {"member": "6.25% of the B sites (5.3×10²¹ cm⁻³)", "note": "In HSE06, r²SCAN, TASK and LAK its effect on the Fermi level is uncertain.", "HSE06": 0.495, "r²SCAN": 0.438, "TASK": 0.454, "LAK": 0.447}], "agreement": {"margin": 0.03, "all methods": {"on_each_member's_sign": {"agree": 3, "disagree": 0}, "on_each_pair's_order": {"agree": 3, "disagree": 0}}, "r²SCAN against HSE06": {"on_each_member's_sign": {"agree": 3, "disagree": 0}, "on_each_pair's_order": {"agree": 3, "disagree": 0}, "mean_difference": -0.0353, "mean_absolute_difference_as_percent_of_the_mean_size": 10.4, "mean_absolute_difference_in_changes_between_members_as_percent_of_their_mean_size": 12.1}, "TASK against HSE06": {"on_each_member's_sign": {"agree": 3, "disagree": 0}, "on_each_pair's_order": {"agree": 3, "disagree": 0}, "mean_difference": -0.0247, "mean_absolute_difference_as_percent_of_the_mean_size": 7.3, "mean_absolute_difference_in_changes_between_members_as_percent_of_their_mean_size": 8.7}, "LAK against HSE06": {"on_each_member's_sign": {"agree": 3, "disagree": 0}, "on_each_pair's_order": {"agree": 3, "disagree": 0}, "mean_difference": -0.029, "mean_absolute_difference_as_percent_of_the_mean_size": 8.6, "mean_absolute_difference_in_changes_between_members_as_percent_of_their_mean_size": 10.4}}}, {"quantity": "the holes' optical mass, in free electron masses", "methods_and_checks": ["Plane-wave PAW calculations in VASP 6.6.1 (our patched build) of ordered supercells with the undoped lattice, on r²SCAN's structures (with rVV10 in a layered host), with no spin–orbit coupling. Our own script unfolds their bands onto the host's. The masses missed our check against measured plasma energies: for 10 pairs of host and dopant, HSE06's median error was 32%, and the meta-GGAs' 19 to 34%. In HSE06, Mo in In₂O₃ got no mass, and counts as a miss. P in Ge was within 1%, Sn in In₂O₃ about 10% too light, C in GaAs 45% too heavy, and Nb in SrTiO₃ 65% too light. Two labs' masses for Al in ZnO themselves differ by a factor of 1.8. Between two shapes of cell, for 120 donors and acceptors in r²SCAN, the dopant's effect on the Fermi level differed by a median of 0.006 eV (2% of its depth), and for one in ten by over 0.04 eV (9%). Its effect on the mass differed by under 4% of the mass for nine in ten."], "members": [{"member": "1.56% of the B sites (1.3×10²¹ cm⁻³)", "HSE06": 0.719, "r²SCAN": 0.759, "TASK": 0.72, "LAK": 0.752}, {"member": "3.12% of the B sites (2.7×10²¹ cm⁻³)", "HSE06": 0.717, "r²SCAN": 0.758, "TASK": 0.724, "LAK": 0.751}, {"member": "6.25% of the B sites (5.3×10²¹ cm⁻³)", "note": "In HSE06, r²SCAN, TASK and LAK its effect on the Fermi level is uncertain.", "HSE06": 0.749, "r²SCAN": 0.808, "TASK": 0.771, "LAK": 0.803}], "agreement": {"margin": 0.06, "all methods": {"on_each_member's_sign": {"agree": 3, "disagree": 0}, "on_each_pair's_order": {"agree": 0, "disagree": 0, "too_close_to_tell": 3}}, "r²SCAN against HSE06": {"on_each_member's_sign": {"agree": 3, "disagree": 0}, "on_each_pair's_order": {"agree": 0, "disagree": 0, "too_close_to_tell": 3}, "mean_difference": 0.0467, "mean_absolute_difference_as_percent_of_the_mean_size": 6.4, "mean_absolute_difference_in_changes_between_members_as_percent_of_their_mean_size": null}, "TASK against HSE06": {"on_each_member's_sign": {"agree": 3, "disagree": 0}, "on_each_pair's_order": {"agree": 0, "disagree": 0, "too_close_to_tell": 3}, "mean_difference": 0.01, "mean_absolute_difference_as_percent_of_the_mean_size": 1.4, "mean_absolute_difference_in_changes_between_members_as_percent_of_their_mean_size": null}, "LAK against HSE06": {"on_each_member's_sign": {"agree": 3, "disagree": 0}, "on_each_pair's_order": {"agree": 0, "disagree": 0, "too_close_to_tell": 3}, "mean_difference": 0.0403, "mean_absolute_difference_as_percent_of_the_mean_size": 5.5, "mean_absolute_difference_in_changes_between_members_as_percent_of_their_mean_size": null}}}, {"quantity": "the holes' optical mass over that of the undoped host's rigid bands with as many, less one, in %", "methods_and_checks": ["Plane-wave PAW calculations in VASP 6.6.1 (our patched build) of ordered supercells with the undoped lattice, on r²SCAN's structures (with rVV10 in a layered host), with no spin–orbit coupling. Our own script unfolds their bands onto the host's. Between two shapes of cell, for 120 donors and acceptors in r²SCAN, the dopant's effect on the Fermi level differed by a median of 0.006 eV (2% of its depth), and for one in ten by over 0.04 eV (9%). Its effect on the mass differed by under 4% of the mass for nine in ten."], "members": [{"member": "1.56% of the B sites (1.3×10²¹ cm⁻³)", "HSE06": 6.0, "r²SCAN": 9.0, "TASK": 8.0, "LAK": 9.0}, {"member": "3.12% of the B sites (2.7×10²¹ cm⁻³)", "HSE06": 2.0, "r²SCAN": 5.0, "TASK": 5.0, "LAK": 5.0}, {"member": "6.25% of the B sites (5.3×10²¹ cm⁻³)", "note": "In HSE06, r²SCAN, TASK and LAK its effect on the Fermi level is uncertain.", "HSE06": 2.0, "r²SCAN": 7.0, "TASK": 7.0, "LAK": 7.0}], "agreement": {"margin": 8.0, "all methods": {"on_each_member's_sign": {"agree": 0, "disagree": 0, "too_close_to_tell": 3}, "on_each_pair's_order": {"agree": 0, "disagree": 0, "too_close_to_tell": 3}}, "r²SCAN against HSE06": {"on_each_member's_sign": {"agree": 0, "disagree": 0, "too_close_to_tell": 3}, "on_each_pair's_order": {"agree": 0, "disagree": 0, "too_close_to_tell": 3}, "mean_difference": 3.67, "mean_absolute_difference_as_percent_of_the_mean_size": null, "mean_absolute_difference_in_changes_between_members_as_percent_of_their_mean_size": null}, "TASK against HSE06": {"on_each_member's_sign": {"agree": 0, "disagree": 0, "too_close_to_tell": 3}, "on_each_pair's_order": {"agree": 0, "disagree": 0, "too_close_to_tell": 3}, "mean_difference": 3.33, "mean_absolute_difference_as_percent_of_the_mean_size": null, "mean_absolute_difference_in_changes_between_members_as_percent_of_their_mean_size": null}, "LAK against HSE06": {"on_each_member's_sign": {"agree": 0, "disagree": 0, "too_close_to_tell": 3}, "on_each_pair's_order": {"agree": 0, "disagree": 0, "too_close_to_tell": 3}, "mean_difference": 3.67, "mean_absolute_difference_as_percent_of_the_mean_size": null, "mean_absolute_difference_in_changes_between_members_as_percent_of_their_mean_size": null}}}, {"quantity": "the lattice's mean linear strain over the dopants' density, in Å³", "methods_and_checks": ["r²SCAN in VASP 6.6.1 (our patched build): the stress of an ordered supercell, relaxed at the undoped lattice, over the host's stiffness. Against measured lattices, for 17 dopants in Si, Ge, diamond, GaAs, GaSb and two oxides, the median error in the strain over the dopants' density was 0.25 Å³, or 9%, with every sign right, which passed our check. In those oxides, Nb's in SrTiO₃ was 1% too large, and Sn's in In₂O₃ 37% too small. It has no layered host."], "members": [{"member": "1.56% of the B sites (1.3×10²¹ cm⁻³)", "r²SCAN": 0.85}, {"member": "3.12% of the B sites (2.7×10²¹ cm⁻³)", "r²SCAN": 0.85}, {"member": "6.25% of the B sites (5.3×10²¹ cm⁻³)", "note": "In HSE06, r²SCAN, TASK and LAK its effect on the Fermi level is uncertain.", "r²SCAN": 0.85}]}]}